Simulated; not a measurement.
{"formula": "RuRhSi2", "space_group": "Cm", "property": "relaxed structure and formation energy", "method": {"name": "r²SCAN", "program": "dft", "known_error": "On alloys and other crystals with few anions or none in our tests, it missed measured formation enthalpies by 0.05 eV per atom and volumes by 1.5% on average. Its competing phases and elements may have used any of our builds. Put on one zero, their energies agreed within 0.13 meV per atom in nine of ten, but about one magnetic run in fifty ended in another state."}, "notes": ["A learned potential took the relaxation's first steps, and DFT finished it. No distortion of lower symmetry was looked for, except any that an order of spins or orbitals brings, so the crystal may be unstable against one.", "The hull is built from a list of measured and predicted phases of these elements, in the same method. Most of those were relaxed by a learned potential and then loosely by DFT, which in a few left the potential's cell as it was.", "In our tests the cohesive energies of 22 transition metals missed by 0.4 eV per atom on average, and a compound carries its elements' errors in proportion.", "The states at the Fermi level are averaged over about 0.1 eV.", "A label such as Si1 counts that element's sites, in the structure's order.", "The formation energy is relative to hcp Ru, fcc Rh and diamond Si.", "Our list of phases has no other structure of this formula, so none was compared."], "structure": {"cell": {"a": 8.74, "b": 2.872, "c": 4.196, "beta": 104.03}, "sites": [["Ru", "2a", 0, 0, 0], ["Rh", "2a", 0.2271, 0, 0.5985], ["Si", "2a", 0.4863, 0, 0.4826], ["Si", "2a", 0.7353, 0, 0.1081]], "relaxed_in": "r²SCAN", "before_relaxation": {"source": "a calculated one from the Alexandria database", "space_group": "Cm", "cell": {"a": 8.796, "b": 2.9, "c": 4.237, "beta": 104.04}, "sites": [["Ru", "2a", 0, 0, 0], ["Rh", "2a", 0.2276, 0, 0.599], ["Si", "2a", 0.486, 0, 0.4816], ["Si", "2a", 0.7359, 0, 0.1078]]}}, "values": {"formation_energy_eV_per_atom": -0.672, "energy_above_hull_meV_per_atom": 81, "cohesive_energy_eV_per_atom": 5.94, "band_gap_eV": 0.0, "states_at_fermi_level_per_eV_per_atom": 0.29, "unenhanced_sommerfeld_coefficient_mJ_per_K2_per_mol_of_atoms": 0.69, "density_g_per_cm3": 8.45, "volume_Å3_per_atom": 12.77, "magnetic_order": "none", "dimensions_of_bonding": 3, "is_polar": true, "nearest_neighbours_Å": {"Rh–Si": 2.43, "Ru–Si": 2.46}, "neighbours": {"Ru": "7 Si (3 at 2.46, 2 at 2.51 and 2 at 2.58 Å), 4 Rh (1 at 2.80, 1 at 2.90 and 2 at 2.94 Å) and 2 Ru at 2.87 Å", "Rh": "7 Si at 2.43 to 2.56 Å, 4 Ru (1 at 2.80, 1 at 2.90 and 2 at 2.94 Å) and 2 Rh at 2.87 Å", "Si1": "3 Rh (1 at 2.43 and 2 at 2.50 Å), 4 Ru (2 at 2.51 and 2 at 2.58 Å) and 4 Si (2 at 2.77 and 2 at 2.87 Å)", "Si2": "3 Ru at 2.46 Å, 4 Rh (2 at 2.52 and 2 at 2.56 Å) and 4 Si (2 at 2.77 and 2 at 2.87 Å)"}, "lowest_mixture_of_other_formulas": [{"formula": "RhSi", "space_group": "Pnma", "share_of_atoms": 0.5, "formation_energy_eV_per_atom": -0.846, "structure_is_from": "the Materials Project"}, {"formula": "RuSi", "space_group": "P2_13", "share_of_atoms": 0.5, "formation_energy_eV_per_atom": -0.66, "structure_is_from": "the Materials Project"}], "energy_above_that_mixture_meV_per_atom": 81}, "notes_on_the_results": {"notes": ["No lower state came from starting with parallel spins."]}, "run_times": {"relaxation_and_ground_state": ["The learned potential PET-MAD, first guess at the structure, which DFT may not use (4 atoms): 9 s on 4 vCPUs (AMD EPYC).", "r²SCAN single point, 4 runs (4 atoms): from 6 s (675 k-points, light settings) to 15 s (675 k-points, spin-polarised, light settings) on 4 vCPUs (AMD EPYC), summing to 40 s.", "r²SCAN relaxation, 2 runs (4 atoms, 6 steps): 10 s (864 k-points) and 25 s (4,680 k-points) on 16 vCPUs (AMD EPYC).", "r²SCAN single point with band energies (4 atoms, 960 k-points, bands at 1,214 k-points): 10 s on 16 vCPUs (AMD EPYC).", "Together these used 15 vCPU-minutes."]}}